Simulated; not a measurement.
{"formula": "LiNdTi2O6", "space_group": "Pmc2_1", "property": "Bader charges", "method": {"name": "r²SCAN, with Bader's analysis of the density", "program": "our DFT code", "known_error": "In our tests on ten compounds of lanthanides with 4f in the core, our DFT code's charge on the lanthanide was 0.03 to 0.08 e higher than VASP's, and no other element's differed by more."}, "notes": ["Sites are numbered by element in the order of the structure's list, and are given only where an element's atoms differ by 0.05 e or more.", "A Bader charge is not an oxidation state: in a salt it's usually smaller, and in an alloy it also counts how the atoms share the space.", "Our own script averages the atoms' charges, and gives any maximum of the density on a bond between two like atoms of a non-metal or metalloid to those atoms.", "The remaining notes are on the crystal's structure and ground state.", "Nd is calculated as trivalent, with its 4f electrons held in the core, so their moment and levels are left out. Its PAW file is pslibrary's, regenerated with an added f projector that was set by agreement with VASP.", "The gap in r²SCAN is usually too narrow, but the 4f levels that are left out, above all Pr's and Tb's, can really lie inside a wide gap, and make the real one narrower still."], "structure": {"cell": {"a": 7.62, "b": 5.329, "c": 5.54}, "sites": [["Li", "2a", 0, 0.2106, 0], ["Nd", "2b", 0.5, 0.2354, 0.0782], ["Ti", "4c", 0.2332, 0.2619, 0.6006], ["O", "2a", 0, 0.1521, 0.6319], ["O", "2b", 0.5, 0.3257, 0.647], ["O", "4c", 0.2135, 0.4439, 0.9342], ["O", "4c", 0.2976, 0.0398, 0.3548]], "relaxed_in": "r²SCAN", "starting_structure": "a calculated one from the Materials Project"}, "values": {"mean_charges_e": {"Li": 0.91, "Nd": 2.21, "Ti": 2.32, "O": -1.29}, "charges_of_unlike_sites_e": {"O1": -1.27, "O2": -1.36, "O3": -1.27, "O4": -1.29}, "mean_basin_volumes_Å3": {"Li": 3.5, "Nd": 15.0, "Ti": 7.0, "O": 13.3}}, "ground_state": {"method": "r²SCAN", "program": "our DFT code", "energy_above_hull_meV_per_atom": 13, "magnetic_order_without_4f_moments": "none"}, "run_times": {"this_property": ["Our DFT code, r²SCAN single point with Bader charges (20 atoms, 200 k-points): 43 s on 4 vCPUs (AMD EPYC)."]}}